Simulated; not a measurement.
{"formula": "FeSO4", "space_group": "Cmcm", "property": "band gap", "method": {"name": "HSE06, without phonons or spin–orbit coupling", "program": "dft", "known_error": "In our tests on 44 magnetic insulators of 3d metals, HSE06 missed the measured gap, mostly an edge of absorption, by 0.7 eV on average, and was usually too wide."}, "notes": ["Whether the gap is direct is judged in the zone of the magnetic cell, which is twice as large as the crystal's primitive cell and folds its bands.", "Excitations within a partly filled d shell can absorb light far below this gap.", "The remaining notes are on the crystal's structure and ground state.", "A crystal with this formula and space group has been made, but this one began from another, predicted structure, and needn't have the same arrangement of atoms.", "r²SCAN+U can choose the wrong magnetic order, or give one to a crystal that really has none."], "caution": "The crystal's structure or ground state is in some doubt; see the notes after the results.", "values": {"band_gap_eV": 4.21, "gap_type": "indirect, but nearly direct", "least_direct_gap_eV": 4.23, "sizes_of_the_largest_moments_within_atomic_spheres_μB": {"Fe": 3.46}}, "measured": ["Measured: ordered moment 4.1 μB (orthorhombic, for Fe, 4.2 K).", "Measured: ordered moment 4.1 μB (CrVO4 type, for Fe)."], "structure": {"cell": {"a": 6.551, "b": 6.965, "c": 6.265}, "sites": [["Fe", "4c", 0, 0.1041, 0.25], ["S", "4c", 0, 0.6811, 0.25], ["O", "8f", 0, 0.1847, 0.5639], ["O", "8g", 0.1816, 0.5594, 0.25]], "relaxed_in": "r²SCAN+U (U = 2.5 eV on Fe)", "starting_structure": "a calculated one from the Alexandria database"}, "ground_state": {"method": "r²SCAN+U", "program": "dft", "energy_above_hull_meV_per_atom": 45, "band_gap_eV": 3.45, "magnetic_order": "antiferromagnetic"}, "notes_on_the_results": {"notes": ["The remaining notes are on the crystal's structure and ground state.", "The crystal lies 45 meV per atom above another structure of this formula, one from the Materials Project in space group Cmcm too but with its atoms arranged differently."]}, "run_times": {"this_property": ["HSE06 single point with band energies (24 atoms, 16 k-points, bands at 1 k-point, spin-polarised): 96 s on 16 vCPUs (Intel Xeon)."]}}